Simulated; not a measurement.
{"formula": "LiFePO4", "space_group": "Pnma", "property": "a calculation that gave no result", "of": "a U for most anions' p and metals' d shells, and the gap", "method": {"name": "ACBN0, starting from the crystal as relaxed in r²SCAN+U (U = 2.5 eV on Fe)", "program": "Octopus 16.4", "in_general": "ACBN0 gives most anions' p shells and most metals' filled or filling d shells a U, from their Hartree–Fock energy, self-consistently in PBEsol without spin–orbit coupling. Its orbitals aren't orthogonalised, which can change gaps by 1 eV. A magnet starts from its ground state's order, and its orbitals' states aren't searched. On 67 crystals, four magnetic, our tests missed measured gaps by 0.5 eV on average, and by up to 2.4. Our own scripts read the gaps from them."}, "notes": ["Its times may leave out other runs that it had begun."], "structure": {"cell": {"a": 10.317, "b": 6.009, "c": 4.688}, "sites": [["Li", "4a", 0, 0, 0], ["Fe", "4c", 0.2186, 0.25, 0.4716], ["P", "4c", 0.4063, 0.25, 0.9169], ["O", "4c", 0.044, 0.25, 0.7102], ["O", "4c", 0.4051, 0.25, 0.2419], ["O", "8d", 0.1651, 0.5462, 0.2843]], "relaxed_in": "r²SCAN+U (U = 2.5 eV on Fe)", "starting_structure": "a measured one from the Crystallography Open Database"}, "notes_on_the_results": {"notes": ["The calculation was stopped at our limit on time or memory, which doesn't show that ACBN0 fails here."]}, "run_times": {"this_calculation": ["Octopus, PBEsol ACBN0 self-consistent DFT+U ground state, unfinished (28 atoms, 32 k-points, 28×36×62 real-space grid, spin-polarised): 5.8 h on 32 vCPUs (Intel Xeon)."]}}